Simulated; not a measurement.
{"formula": "Mo5Si3", "space_group": "I4/mcm", "property": "shifts of the vibrations at Γ with pressure", "method": {"name": "harmonic modes at Γ, from force constants by perturbation theory in r²SCAN, in cells with 2% less and more volume, with the shape and atoms relaxed", "program": "The DFT code, with our own scripts for the modes and their slopes", "known_error": "In our only test on a metal, Sb, the slope was nearly twice the measured one, while in 14 insulators without moments, half of 62 measured slopes, all under 10 cm⁻¹ per GPa, were met within 0.4."}, "notes": ["A Grüneisen parameter is −d ln ν/d ln V, and a slope is that times the frequency over the bulk modulus, both at zero pressure and 0 K.", "In our tests, two codes' Grüneisen parameters differed by up to 0.15 for lines above 170 cm⁻¹, and mostly by up to 0.4 for those from 90 to 150, and none under 90 was compared. For a line near 90 cm⁻¹ that pressure softens fast, they were −5.9 and −4.4.", "The k-points can move a metal's low modes far: in our tests a denser mesh raised one by half in one metal, and made a large imaginary one real in another."], "caution": "Some of these results are doubtful; see the notes after them.", "structure": {"cell": {"a": 9.64, "c": 4.895}, "sites": [["Mo", "4b", 0, 0.5, 0.25], ["Mo", "16k", 0.0768, 0.2239, 0], ["Si", "4a", 0, 0, 0.25], ["Si", "8h", 0.1672, 0.6672, 0]], "relaxed_in": "r²SCAN", "starting_structure": "a measured one from the Crystallography Open Database"}, "values": {"highest_mode_slope_cm-1_per_GPa": 3.7, "highest_mode_gruneisen_parameter": 1.95, "least_gruneisen_parameter_of_modes_from_50_cm-1": 1.4, "modes": [{"frequency_cm-1": 141, "symmetry": "Eg", "allowed_in": "Raman", "gruneisen_parameter": 1.5, "slope_cm-1_per_GPa": 0.8, "kinetic_energy_and_motion": "Mo 97%"}, {"frequency_cm-1": 142, "symmetry": "A2g", "allowed_in": "neither Raman nor infrared", "gruneisen_parameter": 2.3, "slope_cm-1_per_GPa": 1.3, "kinetic_energy_and_motion": "Mo 97%"}, {"frequency_cm-1": 146, "symmetry": "Eu", "allowed_in": "infrared", "gruneisen_parameter": 1.8, "slope_cm-1_per_GPa": 1.0, "kinetic_energy_and_motion": "Mo 86%"}, {"frequency_cm-1": 150, "symmetry": "A2u", "allowed_in": "infrared", "gruneisen_parameter": 1.9, "slope_cm-1_per_GPa": 1.1, "kinetic_energy_and_motion": "Mo 96%"}, {"frequency_cm-1": 159, "symmetry": "B1u", "allowed_in": "neither Raman nor infrared", "gruneisen_parameter": 2.4, "slope_cm-1_per_GPa": 1.5, "kinetic_energy_and_motion": "Mo 77%, Si 23%"}, {"frequency_cm-1": 164, "symmetry": "B1g", "allowed_in": "Raman", "gruneisen_parameter": 1.4, "slope_cm-1_per_GPa": 0.9, "kinetic_energy_and_motion": "Mo 83%, Si 17%"}, {"frequency_cm-1": 168, "symmetry": "B2u", "allowed_in": "neither Raman nor infrared", "gruneisen_parameter": 1.8, "slope_cm-1_per_GPa": 1.2, "kinetic_energy_and_motion": "Mo 100%"}, {"frequency_cm-1": 168, "symmetry": "Eg", "allowed_in": "Raman", "gruneisen_parameter": 1.6, "slope_cm-1_per_GPa": 1.0, "kinetic_energy_and_motion": "Mo 64%, Si 36%"}, {"frequency_cm-1": 172, "symmetry": "B2g", "allowed_in": "Raman", "gruneisen_parameter": 2.41, "slope_cm-1_per_GPa": 1.6, "kinetic_energy_and_motion": "Mo 93%"}, {"frequency_cm-1": 176, "symmetry": "B1g", "allowed_in": "Raman", "gruneisen_parameter": 1.91, "slope_cm-1_per_GPa": 1.3, "kinetic_energy_and_motion": "Mo 99%"}, {"frequency_cm-1": 177, "symmetry": "Eg", "allowed_in": "Raman", "gruneisen_parameter": 2.19, "slope_cm-1_per_GPa": 1.5, "kinetic_energy_and_motion": "Mo 90%"}, {"frequency_cm-1": 179, "symmetry": "Eu", "allowed_in": "infrared", "gruneisen_parameter": 1.87, "slope_cm-1_per_GPa": 1.3, "kinetic_energy_and_motion": "Mo 97%"}, {"frequency_cm-1": 179, "symmetry": "A1g", "allowed_in": "Raman", "gruneisen_parameter": 1.71, "slope_cm-1_per_GPa": 1.2, "kinetic_energy_and_motion": "Mo 91%"}, {"frequency_cm-1": 207, "symmetry": "Eu", "allowed_in": "infrared", "gruneisen_parameter": 2.09, "slope_cm-1_per_GPa": 1.7, "kinetic_energy_and_motion": "Mo 99%"}, {"frequency_cm-1": 217, "symmetry": "A1g", "allowed_in": "Raman", "gruneisen_parameter": 2.4, "slope_cm-1_per_GPa": 2.0, "kinetic_energy_and_motion": "Mo 99%"}, {"frequency_cm-1": 218, "symmetry": "A2g", "allowed_in": "neither Raman nor infrared", "gruneisen_parameter": 1.45, "slope_cm-1_per_GPa": 1.2, "kinetic_energy_and_motion": "Mo 97%"}, {"frequency_cm-1": 220, "symmetry": "A1u", "allowed_in": "neither Raman nor infrared", "gruneisen_parameter": 2.31, "slope_cm-1_per_GPa": 2.0, "kinetic_energy_and_motion": "Mo 100%"}, {"frequency_cm-1": 227, "symmetry": "Eu", "allowed_in": "infrared", "gruneisen_parameter": 2.03, "slope_cm-1_per_GPa": 1.8, "kinetic_energy_and_motion": "Mo 98%"}, {"frequency_cm-1": 227, "symmetry": "B2g", "allowed_in": "Raman", "gruneisen_parameter": 2.01, "slope_cm-1_per_GPa": 1.8, "kinetic_energy_and_motion": "Mo 100%"}, {"frequency_cm-1": 249, "symmetry": "A2u", "allowed_in": "infrared", "gruneisen_parameter": 2.25, "slope_cm-1_per_GPa": 2.2, "kinetic_energy_and_motion": "Si 88%; stretches Mo–Si"}, {"frequency_cm-1": 254, "symmetry": "B1u", "allowed_in": "neither Raman nor infrared", "gruneisen_parameter": 2.55, "slope_cm-1_per_GPa": 2.5, "kinetic_energy_and_motion": "Si 77%, Mo 23%; stretches Mo–Si"}, {"frequency_cm-1": 270, "symmetry": "A2u", "allowed_in": "infrared", "gruneisen_parameter": 1.75, "slope_cm-1_per_GPa": 1.9, "kinetic_energy_and_motion": "Si 93%; stretches Mo–Si"}, {"frequency_cm-1": 282, "symmetry": "Eg", "allowed_in": "Raman", "gruneisen_parameter": 2.0, "slope_cm-1_per_GPa": 2.2, "kinetic_energy_and_motion": "Si 58%, Mo 42%; stretches Mo–Si"}, {"frequency_cm-1": 292, "symmetry": "B2g", "allowed_in": "Raman", "gruneisen_parameter": 2.39, "slope_cm-1_per_GPa": 2.7, "kinetic_energy_and_motion": "Mo 92%"}, {"frequency_cm-1": 359, "symmetry": "A2g", "allowed_in": "neither Raman nor infrared", "gruneisen_parameter": 1.55, "slope_cm-1_per_GPa": 2.2, "kinetic_energy_and_motion": "Si 98%; stretches Mo–Si"}, {"frequency_cm-1": 365, "symmetry": "Eg", "allowed_in": "Raman", "gruneisen_parameter": 1.71, "slope_cm-1_per_GPa": 2.4, "kinetic_energy_and_motion": "Si 93%; stretches Mo–Si"}, {"frequency_cm-1": 372, "symmetry": "Eu", "allowed_in": "infrared", "gruneisen_parameter": 1.65, "slope_cm-1_per_GPa": 2.4, "kinetic_energy_and_motion": "Si 89%; stretches Mo–Si"}, {"frequency_cm-1": 386, "symmetry": "B1g", "allowed_in": "Raman", "gruneisen_parameter": 1.76, "slope_cm-1_per_GPa": 2.7, "kinetic_energy_and_motion": "Si 82%, Mo 18%; stretches Mo–Si"}, {"frequency_cm-1": 403, "symmetry": "Eu", "allowed_in": "infrared", "gruneisen_parameter": 1.68, "slope_cm-1_per_GPa": 2.6, "kinetic_energy_and_motion": "Si 90%; stretches Mo–Si"}, {"frequency_cm-1": 419, "symmetry": "A1g", "allowed_in": "Raman", "gruneisen_parameter": 1.71, "slope_cm-1_per_GPa": 2.8, "kinetic_energy_and_motion": "Si 90%; stretches Mo–Si"}, {"frequency_cm-1": 422, "symmetry": "Eu", "allowed_in": "infrared", "gruneisen_parameter": 1.68, "slope_cm-1_per_GPa": 2.8, "kinetic_energy_and_motion": "Si 85%; stretches Mo–Si"}, {"frequency_cm-1": 424, "symmetry": "B2g", "allowed_in": "Raman", "gruneisen_parameter": 1.66, "slope_cm-1_per_GPa": 2.8, "kinetic_energy_and_motion": "Si 85%; stretches Mo–Si"}, {"frequency_cm-1": 481, "symmetry": "A2g", "allowed_in": "neither Raman nor infrared", "gruneisen_parameter": 1.95, "slope_cm-1_per_GPa": 3.7, "kinetic_energy_and_motion": "Si 97%; stretches Si–Si and Mo–Si"}], "bulk_modulus_GPa": 255, "percent_change_of_axes_for_1_percent_of_volume": {"a": 0.31, "c": 0.38}}, "measured": ["Measured: bulk modulus 242 GPa (single crystal, average of single-crystal elastic constants)."], "ground_state": {"method": "r²SCAN", "program": "dft", "energy_above_hull_meV_per_atom": 0, "magnetic_order": "none"}, "notes_on_the_results": {"notes": ["If it's really a metal, free electrons largely hide the infrared lines.", "A separate calculation of its harmonic spectrum, by frozen waves, found no imaginary mode at its own wavevectors."]}, "run_times": {"this_property": ["r²SCAN relaxation in a fixed cell, 5 runs (16 atoms, 375 k-points): from 7 s (1 step) to 20 s (3 steps) on 16 vCPUs (AMD EPYC), summing to 74 s.", "r²SCAN DFPT Γ-point phonons with their ground state, 3 runs (16 atoms, 375 k-points): 8.4 to 11 min each on 16 vCPUs (AMD EPYC), summing to 30 min.", "Together these used 8.2 vCPU-hours."]}}